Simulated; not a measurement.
{"material": "amorphous SiO₂/largely crystalline HfO₂ with an oxide layer of 75% Ta and 25% Zr", "family": "dipole layers between amorphous silica and largely crystalline hafnia", "design": {"dopant": "Zr", "codopant": "Ta", "share": 75}, "added_cations_1e14_per_cm2": {"Ta": 5.44, "Zr": 1.81}, "method": "Learned potentials made this structure. NEP89 quenched the two films, and PET-MAD relaxed them, and then, with every mass set to 25 u, melted the middle of the stack at 5000 K, held it at 3200 K for 4.5 ps, cooled it to 1400 K in 9 ps and then to 100 K, and relaxed it. r²SCAN at 500 eV (PAW, Γ point, dipole correction) then relaxed it for up to 12 steps, towards 0.12 eV/Å. Atoms tagged 0 stayed where the potentials put them, and those tagged 2 moved as one body. The undoped stacks' and crystalline oxides' values were calculated beforehand in the DFT code, with the same PAW files. A threshold shift is the vacuum step of a blank, which is the same stack with a layer of HfO₂, less this stack's.", "check_against_measurements": "This method missed its check: for six elements, differences between mean shifts were 0.32 V off, where 0.25 was allowed and predicting no change gives 0.44. That supports a large change's direction, and not its size. The other quantities are unchecked. No measured shift was compared for Zr.", "limits": "There is no silicon channel, gate metal or fixed charge, and the layer was put at the interface by hand. The potentials have no explicit long-range electrostatics. PET-MAD's energies favour large dipoles more than r²SCAN's do, so it probably exaggerates differences between layers. The slab's free faces can set its gap. The melt's height is fixed by an assumed volume for each oxide, which the added thickness mostly repeats.", "note": "This is one small glass. Its step scatters from glass to glass by 0.6 to 1.2 V, depending on the layer, so only the mean of many is a prediction. A state's shares are as the DFT code divides it among the atoms, and another division would give other shares.", "zero_of_the_shifts": "The blank only adds HfO₂ to HfO₂, which should shift nothing, yet its vacuum step lies 0.26 ± 0.05 V from that of the stack with no layer, for an unknown cause. So the zero of these shifts is unsure by about that much, and those from the blank were mostly more negative than the measured ones. This layer's mean shift is negative from the blank and positive from the stack with no layer, so the calculation doesn't show which way it moves a threshold.", "threshold_shift_of_all_cells_V": {"mean": -0.092, "standard_error": 0.071, "cells": 126, "mean_from_the_stack_with_no_layer": 0.18}, "r2SCAN": {"vacuum_step_hafnia_less_silica_eV": -1.526, "slab_gap_eV": 3.876, "highest_filled_state_shares": {"Si": 0.0, "O": 0.95, "Hf": 0.03, "Ta": 0.01, "Zr": 0.01}, "lowest_empty_state_shares": {"Si": 0.0, "O": 0.35, "Hf": 0.06, "Ta": 0.55, "Zr": 0.04}, "threshold_shift_V": 0.018, "largest_force_left_eV_per_angstrom": 0.081, "dopants": {"Ta": {"effective_coordination_number": 4.66, "oxygen_bond_angstrom": 1.91, "share_of_its_oxygens_on_Si": 0.21, "share_of_its_oxygens_on_Hf": 0.54}, "Zr": {"effective_coordination_number": 5.24, "oxygen_bond_angstrom": 2.066, "share_of_its_oxygens_on_Si": 0.36, "share_of_its_oxygens_on_Hf": 0.45}}, "Si_O_Si_bridges": 43, "oxygens_on_one_Si": 10, "O_O_bonds": 0}, "structure_from_the_learned_potentials": {"cell_angstrom": [10.5, 10.5, 30.0], "elements": "Si O O O O O O Si O Si O O Si O Si Si O O O O O O O Si O Si Si Si O Si O O Si O Si O O O Si Si O O O O O O Si Si O O O O O O Si Si O O O O O Si Si O O O O Si O Si O Si O Hf Hf O Hf Hf Hf O O Hf Hf O O Hf Hf O Hf O O O O O O O Hf O Hf Hf O O O Hf O O O O O O Hf O O Hf O O O Hf O O O Hf O O O Hf O Hf O O O O O O O Hf Hf O Hf Hf O O O O O O O O O Ta Ta O Zr O O O Ta Ta O O O O O Ta Zr O O O Ta O O", "tags": "000101010101000101100110101010011100000101101001111000110010110010111110122221212221221211212122211112212211221111111222222112211121212112212111111111111111111111111111111", "positions_angstrom": [[4.192, 7.309, 6.416], [10.113, 2.678, 7.092], [5.676, 0.878, 5.294], [4.274, 3.08, 9.927], [7.445, 2.252, 6.8], [4.94, 4.431, 11.977], [2.158, 2.069, 6.571], [4.421, 9.541, 11.393], [2.629, 6.923, 6.189], [9.381, 0.197, 12.761], [1.363, 6.406, 8.517], [2.631, 5.04, 10.547], [7.486, 5.762, 8.751], [6.693, 7.176, 8.638], [5.198, 10.013, 6.114], [8.362, 0.332, 9.957], [8.448, 8.192, 6.55], [7.859, 5.216, 10.244], [9.331, 6.003, 12.391], [10.499, 6.681, 6.149], [5.989, 3.708, 5.427], [2.374, 1.906, 11.35], [2.998, 9.048, 11.919], [3.377, 1.341, 7.367], [10.364, 9.559, 13.244], [1.363, 6.176, 6.889], [10.224, 9.995, 17.115], [5.959, 2.256, 6.177], [5.423, 9.883, 12.636], [1.162, 3.162, 7.253], [6.44, 9.789, 7.135], [9.181, 3.513, 11.902], [1.417, 4.953, 9.484], [9.492, 0.232, 11.122], [8.837, 1.728, 7.397], [5.156, 6.067, 6.057], [8.263, 9.516, 8.953], [6.666, 4.734, 7.797], [5.213, 7.354, 9.254], [10.041, 3.135, 13.242], [4.788, 8.552, 5.51], [9.714, 4.178, 14.439], [4.932, 5.826, 9.801], [4.737, 2.256, 7.277], [7.005, 0.558, 10.812], [1.644, 3.34, 8.808], [6.424, 5.077, 6.203], [6.545, 0.528, 12.378], [4.422, 0.485, 10.663], [6.103, 2.038, 12.813], [9.71, 1.595, 13.507], [8.926, 6.031, 8.067], [8.643, 1.626, 9.005], [3.774, 10.405, 6.783], [5.155, 3.325, 13.149], [9.192, 4.954, 11.154], [4.245, 7.67, 8.014], [7.83, 5.786, 5.702], [5.09, 8.437, 10.413], [1.404, 4.589, 6.566], [2.059, 0.821, 13.763], [2.32, 2.171, 12.947], [8.938, 6.659, 6.557], [8.978, 0.225, 6.785], [7.823, 10.42, 13.216], [2.813, 1.052, 8.864], [0.007, 4.988, 10.229], [3.464, 1.683, 10.192], [1.151, 3.278, 13.09], [4.204, 4.592, 10.546], [8.813, 7.76, 14.512], [8.029, 9.513, 7.343], [7.954, 9.561, 20.968], [9.521, 1.489, 24.279], [4.273, 9.322, 23.178], [0.774, 7.883, 24.702], [6.022, 1.487, 24.279], [9.258, 5.422, 20.269], [9.521, 6.738, 24.278], [4.496, 6.261, 19.543], [2.523, 8.206, 22.885], [7.771, 9.325, 23.181], [2.522, 6.735, 24.275], [3.811, 0.772, 16.581], [0.769, 5.442, 24.644], [0.772, 4.072, 23.176], [0.923, 8.346, 19.291], [7.767, 5.445, 24.651], [2.664, 5.479, 20.632], [0.659, 9.623, 20.944], [7.773, 2.637, 24.705], [8.165, 4.666, 18.602], [6.022, 2.958, 22.89], [4.302, 1.429, 20.556], [7.773, 7.886, 24.706], [4.271, 7.883, 24.704], [7.77, 4.075, 23.179], [2.302, 1.738, 18.711], [7.882, 8.325, 19.377], [4.005, 8.223, 19.285], [9.701, 7.376, 19.786], [2.522, 2.955, 22.884], [4.27, 2.634, 24.704], [3.642, 5.208, 17.483], [7.767, 0.196, 24.654], [9.51, 0.236, 22.694], [4.497, 8.678, 17.369], [7.594, 1.504, 20.47], [0.774, 2.634, 24.703], [2.517, 0.231, 22.693], [0.883, 3.194, 19.299], [9.477, 2.417, 19.345], [7.792, 4.21, 21.077], [5.921, 0.351, 20.539], [10.484, 4.991, 18.692], [2.516, 8.89, 15.226], [3.696, 2.782, 13.538], [0.772, 9.322, 23.177], [9.521, 8.21, 22.89], [6.017, 0.235, 22.694], [0.769, 0.193, 24.646], [4.272, 4.073, 23.177], [2.518, 5.481, 22.692], [5.955, 9.214, 19.234], [4.244, 4.352, 21.182], [6.022, 6.735, 24.278], [6.016, 5.484, 22.692], [5.995, 5.077, 20.477], [0.879, 1.687, 20.792], [2.245, 7.394, 20.453], [4.272, 0.192, 24.649], [7.314, 6.663, 20.211], [6.023, 8.208, 22.89], [4.206, 9.394, 21.044], [9.51, 5.485, 22.693], [9.559, 0.672, 20.586], [2.571, 0.498, 20.578], [9.522, 2.959, 22.89], [2.522, 1.486, 24.276], [1.808, 7.268, 16.035], [4.272, 5.441, 24.648], [8.996, 10.021, 16.086], [5.88, 3.6, 19.171], [0.746, 4.516, 20.997], [9.664, 10.052, 18.733], [0.118, 5.961, 16.064], [0.84, 0.531, 16.647], [5.61, 5.436, 17.151], [0.978, 7.132, 13.968], [7.629, 8.75, 15.608], [9.867, 6.237, 14.243], [3.279, 3.419, 16.603], [9.494, 4.358, 16.945], [2.573, 4.342, 19.021], [7.653, 8.102, 17.328], [5.806, 4.202, 14.35], [7.517, 2.738, 18.78], [2.239, 1.886, 16.879], [0.656, 3.09, 17.144], [6.303, 10.165, 15.665], [6.221, 7.438, 14.964], [3.281, 6.001, 15.736], [6.238, 1.064, 18.36], [6.274, 5.654, 15.468], [1.808, 9.333, 13.495], [8.075, 5.497, 15.715], [2.517, 9.652, 19.042], [0.427, 8.52, 17.243], [5.276, 10.35, 17.189], [8.114, 2.741, 17.012], [2.442, 7.01, 18.004]]}, "structure_after_r2SCAN": {"cell_angstrom": [10.5, 10.5, 30.0], "elements": "Si O O O O O O Si O Si O O Si O Si Si O O O O O O O Si O Si Si Si O Si O O Si O Si O O O Si Si O O O O O O Si Si O O O O O O Si Si O O O O O Si Si O O O O Si O Si O Si O Hf Hf O Hf Hf Hf O O Hf Hf O O Hf Hf O Hf O O O O O O O Hf O Hf Hf O O O Hf O O O O O O Hf O O Hf O O O Hf O O O Hf O O O Hf O Hf O O O O O O O Hf Hf O Hf Hf O O O O O O O O O Ta Ta O Zr O O O Ta Ta O O O O O Ta Zr O O O Ta O O", "tags": "000101010101000101100110101010011100000101101001111000110010110010111110122221212221221211212122211112212211221111111222222112211121212112212111111111111111111111111111111", "positions_angstrom": [[4.192, 7.309, 6.416], [10.113, 2.678, 7.092], [5.676, 0.878, 5.294], [4.24, 3.066, 9.946], [7.445, 2.252, 6.8], [4.936, 4.432, 11.965], [2.158, 2.069, 6.571], [4.378, 9.515, 11.412], [2.629, 6.923, 6.189], [9.333, 0.172, 12.764], [1.363, 6.406, 8.517], [2.62, 5.043, 10.549], [7.486, 5.762, 8.751], [6.693, 7.176, 8.638], [5.198, 10.013, 6.114], [8.346, 0.332, 9.953], [8.448, 8.192, 6.55], [7.845, 5.189, 10.232], [9.294, 5.956, 12.373], [10.499, 6.681, 6.149], [5.989, 3.708, 5.427], [2.278, 1.914, 11.332], [2.977, 8.991, 11.967], [3.377, 1.341, 7.367], [10.293, 9.519, 13.262], [1.363, 6.176, 6.889], [10.041, 9.917, 17.109], [5.959, 2.256, 6.177], [5.406, 9.855, 12.631], [1.162, 3.162, 7.253], [6.44, 9.789, 7.135], [9.166, 3.464, 11.862], [1.41, 4.951, 9.479], [9.463, 0.228, 11.13], [8.837, 1.728, 7.397], [5.156, 6.067, 6.057], [8.263, 9.516, 8.953], [6.666, 4.734, 7.797], [5.213, 7.354, 9.254], [9.973, 3.105, 13.238], [4.788, 8.552, 5.51], [9.572, 4.133, 14.425], [4.923, 5.82, 9.788], [4.737, 2.256, 7.277], [6.971, 0.548, 10.785], [1.644, 3.34, 8.808], [6.424, 5.077, 6.203], [6.507, 0.515, 12.348], [4.342, 0.481, 10.726], [6.065, 2.023, 12.784], [9.665, 1.564, 13.519], [8.926, 6.031, 8.067], [8.643, 1.626, 9.005], [3.774, 10.405, 6.783], [5.108, 3.298, 13.116], [9.177, 4.915, 11.133], [4.245, 7.67, 8.014], [7.83, 5.786, 5.702], [5.068, 8.439, 10.41], [1.404, 4.589, 6.566], [1.999, 0.802, 13.758], [2.249, 2.157, 12.935], [8.938, 6.659, 6.557], [8.978, 0.225, 6.785], [7.773, 10.412, 13.199], [2.813, 1.052, 8.864], [-0.004, 4.974, 10.216], [3.409, 1.683, 10.211], [1.087, 3.265, 13.139], [4.191, 4.592, 10.538], [8.649, 7.687, 14.483], [8.029, 9.513, 7.343], [7.726, 9.464, 20.961], [9.298, 1.396, 24.274], [4.05, 9.229, 23.173], [0.551, 7.79, 24.697], [5.798, 1.394, 24.274], [9.042, 5.336, 20.255], [9.298, 6.645, 24.273], [4.28, 6.173, 19.54], [2.3, 8.113, 22.88], [7.547, 9.232, 23.176], [2.299, 6.642, 24.27], [3.659, 0.718, 16.606], [0.545, 5.35, 24.64], [0.549, 3.979, 23.171], [0.705, 8.255, 19.288], [7.544, 5.352, 24.646], [2.448, 5.391, 20.63], [0.435, 9.522, 20.943], [7.55, 2.544, 24.7], [7.95, 4.576, 18.6], [5.799, 2.865, 22.885], [4.087, 1.328, 20.574], [7.55, 7.793, 24.701], [4.048, 7.79, 24.699], [7.547, 3.982, 23.174], [2.113, 1.658, 18.718], [7.66, 8.229, 19.378], [3.782, 8.129, 19.266], [9.477, 7.281, 19.765], [2.299, 2.862, 22.879], [4.046, 2.541, 24.699], [3.462, 5.109, 17.48], [7.544, 0.103, 24.649], [9.287, 0.143, 22.689], [4.288, 8.593, 17.356], [7.384, 1.414, 20.479], [0.551, 2.541, 24.698], [2.294, 0.138, 22.688], [0.678, 3.102, 19.299], [9.27, 2.342, 19.379], [7.571, 4.118, 21.065], [5.71, 0.261, 20.538], [10.273, 4.899, 18.692], [2.363, 8.851, 15.263], [3.644, 2.76, 13.477], [0.549, 9.229, 23.172], [9.297, 8.117, 22.885], [5.794, 0.142, 22.689], [0.545, 0.1, 24.642], [4.048, 3.98, 23.172], [2.295, 5.388, 22.687], [5.742, 9.142, 19.205], [4.023, 4.267, 21.176], [5.799, 6.642, 24.273], [5.793, 5.391, 22.687], [5.773, 4.983, 20.47], [0.674, 1.585, 20.794], [2.026, 7.303, 20.445], [4.049, 0.099, 24.644], [7.086, 6.571, 20.193], [5.8, 8.115, 22.885], [4.0, 9.296, 21.031], [9.286, 5.392, 22.688], [9.35, 0.587, 20.588], [2.359, 0.399, 20.571], [9.298, 2.866, 22.885], [2.299, 1.393, 24.272], [1.659, 7.204, 16.034], [4.048, 5.348, 24.643], [8.835, 9.948, 16.055], [5.662, 3.502, 19.178], [0.534, 4.421, 20.994], [9.471, 9.982, 18.716], [-0.032, 5.894, 16.065], [0.667, 0.446, 16.648], [5.434, 5.335, 17.176], [0.855, 7.095, 13.982], [7.461, 8.686, 15.583], [9.748, 6.195, 14.241], [3.058, 3.354, 16.59], [9.305, 4.272, 16.941], [2.348, 4.276, 19.011], [7.47, 8.065, 17.316], [5.713, 4.146, 14.355], [7.316, 2.657, 18.794], [2.06, 1.796, 16.885], [0.455, 2.998, 17.157], [6.128, 10.091, 15.656], [6.053, 7.376, 14.978], [3.144, 5.946, 15.744], [6.032, 0.988, 18.376], [6.102, 5.595, 15.496], [1.74, 9.308, 13.511], [7.903, 5.432, 15.752], [2.298, 9.56, 19.035], [0.239, 8.439, 17.238], [5.108, 10.251, 17.19], [7.946, 2.638, 17.038], [2.254, 6.935, 18.007]]}, "run_times": ["melt and quench of 2 cells with the learned potential PET-MAD, 64 runs (171 atoms): 2,105 to 7,622 s each on 4 vCPUs (AMD EPYC, Intel Xeon).", "r²SCAN relaxation, 127 runs (171 atoms): 131 to 678 s each on 16 vCPUs (AMD EPYC, Intel Xeon).", "HSE06 single point, 4 runs (171 atoms): 549 to 724 s each on 16 vCPUs (AMD EPYC)."]}